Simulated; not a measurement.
{"subject": "Segregation of C as an interstitial to the coincidence interface of B20 CoSi(001) with bcc Ta(110)", "series": ["Guests as interstitials at the coincidence interface of B20 CoSi(001) with bcc Ta(110), in which the guest changes", "C as an interstitial at the interfaces of CoSi (B20), in which the other material or the faces that meet changes"], "method": "Plane-wave PAW r²SCAN, at a cutoff of 510 eV, with no spin–orbit coupling, zero-point energy or entropy. The periodic cell has 204 sites and one guest for every 1.15 nm² of the interface, 8.8 Å from its images. Its size is fixed, and its second interface, whose atoms are held, is 13.6 Å away across the CoSi. The learned potential PET-MAD proposed forms at the interface from 66 starts. r²SCAN relaxed 6 of those forms, mostly the likeliest to be lowest. The perfect crystal, in a cell of 128 sites, was searched likewise. Throughout, the perfect crystal included, the guest is an added atom. It may prefer another sort of site, which isn't compared here. A guest beside a vacancy wasn't tried, and a large one may lie lower there. Nor was it tried on the sites of the Ta or inside that, where it may lie lower. Relaxations ran to 0.015 eV/Å, looser than the program's default, on 3 k-points with a Gaussian smearing of 0.25 eV. Each energy is a single point on 22 k-points, at a smearing of 0.15 eV, with a search for lower electronic states, extrapolated to no smearing. In those the program solves a few k-points and interpolates to the rest, which isn't its default, and the search's trials take a coarser mesh. The other cells' meshes are about as dense. The other methods are such single points on r²SCAN's lowest structures, scaled to their own volume of CoSi: PBEsol (390 eV, lengths × 1.0007) and RPBE (390 eV, lengths × 1.0174). Neighbours are an element's atoms up to 1.25 times as far as its nearest. A segregation energy is a form's energy less that of the guest's lowest form in the perfect crystal, so a negative one means that the interface binds it. Whether the guest would dissolve or precipitate isn't tested.", "known_errors": "In our tests on 6 cases at interfaces, twice the area moved the lowest segregation energy by 0.04 eV on average (8% of the mean size, and at most 0.11 eV), and the change in the work of separation by 0.07 eV on average (8% of the mean size, and at most 0.18 eV). Harder searches on other potentials found a form over 0.05 eV lower, in the bulk or at the interface, in none of 20 random cases, and on the faces in 4 of 20. None of those tests had a compound wire or SiO2. An added guest in a conducting compound has many forms. ", "lab_check": "Too few measurements could be compared to pass or fail our segregation energies at interfaces. Against the only one, a loosely measured enthalpy at Al's interface with Al₂O₃, r²SCAN bound the guest too weakly, by 57% of the measured size.", "clean_interface": {"method": "r²SCAN", "surface_cells_of_wire_and_partner": [6, 15], "angle_between_their_shortest_lattice_vectors_deg": 1.0, "wire_strain_percent": 0, "partner_principal_strains_percent": [2.7, -3.2], "wire_thickness_A": 13.6, "partner_thickness_A": 9.3, "wire_atoms_in_a_full_layer": 24, "wire_atoms_added_at_the_interface": 0, "wires_outer_layers": [{"atoms": 24, "spacing_from_the_partners_first_layer_A": 2.4}], "pairs_across_the_interface": {"Co-Ta": {"shortest_A": 2.35, "within_3.55_A": {"pairs_per_nm2": 30.4, "mean_A": 2.98}}, "Si-Ta": {"shortest_A": 2.47, "within_3.37_A": {"pairs_per_nm2": 27.8, "mean_A": 2.87}}}, "work_of_separation_J_m2": 3.81, "work_of_parting_one_layer_within_the_wire_J_m2": 3.12, "doubts": ["Some of these results are doubtful; see the notes after them."], "found_by": "learned potentials' searches over translations and the number of the wire's formula units, with the lowest forms relaxed in r²SCAN. The orientation and termination were chosen, and the interface was kept sharp.", "notes_on_the_results": {"doubts": ["It has an electronic state 0.09 eV a cell below the one in which it was relaxed."]}}, "doubts": ["Some of these results are doubtful; see the notes after them."], "in_the_perfect_crystal": [{"form": "interstitial", "r²SCAN": {"nearest_site_of_the_clean_cell_A": 1.27, "guest_to_neighbours_A": {"Si": [1.73, 1.77], "Co": [1.81, 1.95, 2.01]}, "guest_Voronoi_volume_A3": 7.6, "largest_move_of_the_host_A": 0.48, "guest_Bader_charge_e": -2.06}}, {"form": "interstitial", "r²SCAN": {"nearest_site_of_the_clean_cell_A": 1.78, "guest_to_neighbours_A": {"Co": [1.85, 1.85, 1.85], "Si": [1.91, 1.92, 1.92]}, "guest_Voronoi_volume_A3": 6.7, "largest_move_of_the_host_A": 0.17, "guest_Bader_charge_e": -2.16, "above_the_lowest_eV": 0.07}}], "at_the_interface": [{"form": "interstitial, 1.1 Å from the plane, towards the Ta", "such_places_per_nm2": 0.87, "r²SCAN": {"nearest_site_of_the_clean_cell_A": 1.69, "guest_to_neighbours_A": {"Co": [2.04], "Ta": [2.06, 2.07, 2.19, 2.23, 2.24]}, "guest_Voronoi_volume_A3": 9.9, "largest_move_of_the_host_A": 0.37, "guest_Bader_charge_e": -1.83, "segregation_energy_eV": -5.17}}, {"form": "interstitial, 0.8 Å from the plane, towards the Ta", "such_places_per_nm2": 0.87, "r²SCAN": {"nearest_site_of_the_clean_cell_A": 1.79, "guest_to_neighbours_A": {"Ta": [2.11, 2.14, 2.16, 2.17, 2.34], "Co": [2.2], "Si": [2.49]}, "guest_Voronoi_volume_A3": 10.1, "largest_move_of_the_host_A": 0.35, "guest_Bader_charge_e": -1.8, "segregation_energy_eV": -4.99}}, {"form": "interstitial, 1.0 Å from the plane, towards the Ta", "such_places_per_nm2": 0.87, "r²SCAN": {"nearest_site_of_the_clean_cell_A": 1.67, "guest_to_neighbours_A": {"Ta": [2.03, 2.07, 2.25, 2.26, 2.29], "Co": [2.21], "Si": [2.73, 3.14]}, "guest_Voronoi_volume_A3": 10.3, "largest_move_of_the_host_A": 0.38, "guest_Bader_charge_e": -1.76, "segregation_energy_eV": -4.86}}, {"form": "interstitial, 1.2 Å from the plane, towards the Ta", "such_places_per_nm2": 0.87, "r²SCAN": {"nearest_site_of_the_clean_cell_A": 1.71, "guest_to_neighbours_A": {"Ta": [2.03, 2.05, 2.13, 2.18, 2.25]}, "guest_Voronoi_volume_A3": 11.1, "largest_move_of_the_host_A": 0.34, "guest_Bader_charge_e": -1.83, "segregation_energy_eV": -4.8}}, {"form": "interstitial, 0.2 Å from the plane", "such_places_per_nm2": 0.87, "r²SCAN": {"nearest_site_of_the_clean_cell_A": 1.89, "guest_to_neighbours_A": {"Co": [1.9, 1.95], "Ta": [2.11, 2.19, 2.21], "Si": [2.18, 2.65]}, "guest_Voronoi_volume_A3": 9.3, "largest_move_of_the_host_A": 0.19, "guest_Bader_charge_e": -1.57, "segregation_energy_eV": -4.1}}, {"form": "interstitial, on the plane", "such_places_per_nm2": 0.87, "r²SCAN": {"nearest_site_of_the_clean_cell_A": 1.86, "guest_to_neighbours_A": {"Co": [1.91, 1.92], "Si": [1.97], "Ta": [2.11, 2.13, 2.17]}, "guest_Voronoi_volume_A3": 8.6, "largest_move_of_the_host_A": 0.18, "guest_Bader_charge_e": -1.84, "segregation_energy_eV": -3.87}}], "lowest_form": {"segregation_energy_eV": {"r²SCAN": -5.17, "PBEsol": -5.11, "RPBE": -4.8}, "agreement": "The methods agree on the sign. In r²SCAN, PBEsol and RPBE the interface binds the guest. They span 0.37 eV, or 7% of the largest."}, "cohesion": {"method": "The cell is parted between its two materials by 13 Å of vacuum, with a dipole correction, and relaxed. The change in the work of separation is the guest's energy on the faces less that in its lowest form at the interface (Rice and Wang's measure), so a positive one strengthens it and a negative one embrittles it. This is ideal brittle parting, with no plasticity, and it matters only as far as the guest gathers there. r²SCAN relaxed 4 of the potential's forms on the faces. The two materials stay joined at the cell's second interface.", "lab_check": "This sort missed its lab check, of the sign of a guest's effect on adhesion. With the guest in the lowest form that counted on either face, r²SCAN (in some cases r²SCAN+rVV10) had the right sign in 12 of 13 cases where it lowers a measured adhesion, and in 6 of 11 where it raises one (3 of 11 before we found values on oxides' faces unsound, and stopped counting them). With the guest kept on the wire's face those were 9 of 13 and 9 of 11. Most of the measurements are loose, and a bare face can be far more reactive than a real one.", "doubts": ["Some of these results are doubtful; see the notes after them."], "with_the_guest_on_the_face_of_the_wire": {"form": "added, in the outermost plane of the face of CoSi", "r²SCAN": {"guest_to_neighbours_A": {"Si": [1.77, 1.8], "Co": [1.96, 2.01, 2.19]}, "largest_move_of_the_host_A": 0.61, "guest_Bader_charge_e": -2.15, "change_in_work_function_eV": -0.11, "segregation_energy_eV": -2.76}, "change_in_work_of_separation_eV_per_guest": {"r²SCAN": 2.4, "PBEsol": 2.43, "RPBE": 2.31}, "at_this_coverage": {"r²SCAN": {"J_m2": 0.33, "percent_of_the_clean_work": 8.8}}, "agreement": "The methods agree on the sign. In r²SCAN, PBEsol and RPBE it raises the work of this parting, which isn't the easiest. They span 0.12 eV, or 5% of the largest."}, "with_the_guest_on_the_face_of_the_other_material": {"form": "added, 0.3 Å beyond the outermost plane of the face of Ta", "r²SCAN": {"guest_to_neighbours_A": {"Ta": [2.07, 2.07, 2.2, 2.2, 2.46]}, "largest_move_of_the_host_A": 0.38, "guest_Bader_charge_e": -1.85, "change_in_work_function_eV": -0.02, "segregation_energy_eV": -5.96}, "change_in_work_of_separation_eV_per_guest": {"r²SCAN": -0.79, "PBEsol": -0.51, "RPBE": -0.66}, "at_this_coverage": {"r²SCAN": {"J_m2": -0.11, "percent_of_the_clean_work": -2.9}}, "agreement": "The methods agree on the sign. In r²SCAN, PBEsol and RPBE it lowers the work of separation of the interface. They span 0.28 eV, or 35% of the largest."}, "notes_on_the_results": {"doubts": ["In r²SCAN and RPBE, on the faces, the cell without the guest is magnetic, which may be an artefact.", "The clean CoSi parts more easily within itself, so this isn't where the joint would break, and its own atoms may also gain by staying on the other face."]}}, "structure": {"about": "The lowest form at the interface, relaxed in r²SCAN, in Å, from the guest outwards. The interface is normal to z.", "cell": [[8.764, 0.0, 0.0], [-4.382, 13.147, 0.0], [-0.828, -0.681, 22.894]], "atoms": "C 0.00 0.00 0.00; Co -0.33 -0.52 -1.95; Ta 1.11 1.69 -0.39; Ta -1.30 -1.60 0.17; Ta 1.80 -1.24 -0.15; Ta -0.01 0.07 2.23; Ta -1.92 1.15 0.00; Si -1.28 1.51 -2.37; Si 1.72 -0.67 -2.87; Si -2.61 -0.67 -2.28; Co 0.87 1.51 -3.12; Ta 0.80 -2.59 2.38; Ta -0.92 2.70 2.26; Ta 2.89 0.04 2.28; Ta -2.98 0.03 2.35; Si -1.33 -2.96 -2.05; Ta 2.00 2.67 2.26; Ta -0.11 -4.03 0.05; Si 2.97 1.47 -2.30; Co 0.90 -2.98 -2.67; Co -0.50 3.53 -2.22; Ta 0.14 4.22 -0.04; Ta -2.17 -2.66 2.48; Si -0.46 0.14 -4.30; Co 3.88 -0.60 -2.16; Si 3.21 -2.77 -2.00; Co -1.33 -1.94 -4.10; Ta 2.63 -3.93 0.15; Ta -2.78 3.88 -0.25; Co -3.51 1.44 -2.91; Si 1.74 3.67 -2.64; Ta 4.68 -1.36 0.02; Ta 0.99 1.40 4.59; Ta -4.76 1.35 -0.05; Ta -1.09 -1.29 4.72; Ta 3.68 -2.58 2.42; Ta 1.83 -1.22 4.69; Co -1.33 2.41 -4.39; Ta -1.92 1.38 4.62; Ta -3.83 2.69 2.24; Si -2.65 3.66 -2.98; Si 0.89 -2.06 -4.98; Co 1.80 0.20 -5.16; Co 3.06 -1.99 -4.19; Co -0.52 -5.20 -2.08; Si 0.93 2.39 -5.18; Co -2.59 0.23 -5.17; Co 3.05 2.44 -4.32; Si 3.96 0.18 -4.32; Ta -1.23 -5.22 2.39; Si 1.77 -5.13 -2.31; Ta 1.14 5.33 2.33; Si -0.42 -4.22 -4.18; Ta 1.65 -5.24 2.40; Ta -1.82 5.28 2.29; Ta 0.09 3.97 4.61; Ta -0.21 -3.92 4.76; Si -1.40 5.68 -2.06; Si -0.43 4.57 -4.29; Ta -4.01 -1.25 4.70; Co -4.74 3.56 -2.16; Si -3.44 -2.00 -5.01; Co -0.41 -0.74 -6.39; Co 0.85 5.80 -2.75; Si -3.49 2.35 -5.12; Ta 2.69 -3.88 4.69; Co 5.27 -2.90 -2.89; Ta -2.80 4.01 4.60; Co 4.04 -5.09 -1.97; Co 1.79 -4.16 -5.08; Si -1.28 1.53 -6.52; Ta 5.60 -3.90 -0.16; Ta -4.88 1.36 4.63; Ta -3.11 -3.86 4.78; Ta -0.08 0.12 6.89; Co -2.58 -4.17 -5.07; Ta -5.75 4.09 0.00; Si -1.28 -2.86 -6.38; Si 3.91 -4.22 -4.18; Co 1.77 4.62 -5.15; Ta 4.64 -5.17 2.40; Ta 3.59 -6.41 0.15; Si 3.10 1.54 -6.50; Co -3.51 5.81 -2.94; Co -2.60 4.61 -5.17; Co -0.40 3.71 -6.46; Ta -3.69 6.51 -0.12; Ta -4.73 5.32 2.31; Si 1.73 -0.67 -7.26; Ta 0.90 -2.55 7.01; Ta -2.91 0.18 6.96; Co 0.87 1.50 -7.36; Co 3.98 -0.72 -6.41; Ta -1.00 2.80 7.03; Si 3.11 -2.86 -6.40; Ta 2.87 0.04 7.13; Si -2.65 -0.66 -7.26; Ta 1.96 2.62 7.04; Co -1.34 -6.40 -4.21; Co 0.86 -2.91 -7.27; Si -4.84 4.55 -4.32; Ta -2.15 -2.52 7.29; Ta 0.65 -6.54 4.64; Co -0.40 -5.09 -6.35; Co 3.04 -6.35 -4.12; Si 0.93 -6.38 -5.02; Co -3.53 1.50 -7.36; Si -5.61 5.74 -2.12; Ta -3.87 2.75 6.83; Ta 3.72 -2.59 6.98; Ta -2.25 -6.50 4.70; Ta -5.78 3.98 4.57; Si 1.74 3.75 -7.31; Si 6.11 -5.10 -2.75; Si -2.64 3.74 -7.31; Si -0.46 0.17 -8.63; Ta 1.16 5.25 6.92; Ta 3.57 -6.56 4.67; Co -4.79 3.69 -6.46; Si -1.27 5.93 -6.45; Co -1.33 -1.99 -8.53; Ta 1.69 -5.26 7.03; Si 1.74 -5.05 -7.22; Ta -1.21 -5.23 7.22; Co 3.98 -5.10 -6.34; Co -1.33 2.42 -8.64; Ta 6.47 -6.39 -0.03; Ta -1.79 5.34 7.14; Co 0.94 -0.54 9.08; Si 0.15 1.66 9.03; Co 3.06 -2.00 -8.55; Co 5.25 -2.91 -7.26; Co 0.86 5.87 -7.32; Si -1.34 -0.48 9.36; Co 3.04 2.42 -8.64; Si 3.91 0.16 -8.64; Si -0.45 -4.24 -8.60; Si -0.10 -2.64 9.26; Si 0.92 -2.03 -9.38; Co 1.78 0.23 -9.50; Si 5.27 -6.41 -4.98; Co -3.60 -0.63 9.12; Co -2.60 0.23 -9.48; Si -0.45 4.56 -8.70; Ta 4.58 -5.29 6.93; Si 0.90 2.36 -9.52; Ta -4.82 5.25 6.82; Co 0.84 3.92 9.03; Co -3.52 5.88 -7.32; Co -2.21 1.70 9.69; Si -4.44 1.56 8.99; Co 2.23 1.76 9.87; Si 3.05 -0.54 9.85; Co 0.91 -4.67 9.19; Co -3.37 4.01 8.94; Si 3.94 -4.24 -8.60; Si -3.47 2.37 -9.50; Si -5.66 5.93 -6.46; Co 1.79 -4.19 -9.45; Co 2.22 -2.67 9.94; Si -1.30 3.90 9.72; Co -2.16 -2.60 10.10; Si 4.49 -2.69 9.34; Co -0.39 -0.71 -10.69; Si 6.12 -5.06 -7.22; Co 1.79 4.60 -9.56; Co -2.60 4.60 -9.58; Si -4.83 4.56 -8.70; Si 5.29 -2.04 -9.40; Si 0.02 6.21 9.06; Co -1.33 6.78 -8.60; Si -1.29 1.53 -10.93; Si -1.26 -4.86 9.93; Co 0.00 0.77 11.13; Si -1.28 -2.86 -10.73; Si 3.15 -4.82 9.66; Si 0.89 -1.35 11.29; Si 3.09 1.54 -10.88; Co -0.42 3.67 -10.87; Co 3.96 -0.72 -10.75; Si -5.63 3.94 9.30; Si 3.10 -2.87 -10.80; Co 5.44 -4.70 9.11; Si 0.91 3.04 11.21; Si 0.93 6.73 -9.46; Si -4.15 6.27 9.01; Co 0.03 -3.56 11.34; Co -2.10 6.20 9.93; Co -0.41 -5.11 -10.76; Si -3.47 -1.33 11.36; Co -4.34 0.81 11.17; Si -3.48 3.05 11.12; Co 6.17 -4.20 -9.46; Si -3.46 6.72 -9.48; Co 0.06 5.21 11.15; Co -5.70 6.78 -8.60; Co -4.77 3.67 -10.83; Si -1.28 5.91 -10.89; Co 4.00 -5.11 -10.75; Co 4.42 -3.64 11.33; Si 0.92 -5.71 11.29; Co -4.36 5.19 11.09; Co -6.50 6.11 9.66; Si -5.64 5.89 -10.96; Si 5.34 -5.75 11.24"}, "notes_on_the_results": {"doubts": ["r²SCAN gives CoSi moments here that are probably that functional's error, and which have moved its values at such interfaces by up to about 30%. So the other methods are the better guide.", "In r²SCAN, at the interface, the cell without the guest is magnetic, which may be an artefact."]}, "run_times": ["relaxations with the learned potential PET-MAD, which propose the guest's sites, 3 runs (128 to 204 atoms): 188 to 393 s each on 16 vCPUs (AMD EPYC, Intel Xeon).", "r²SCAN relaxation, 6 runs (128 to 129 atoms): 131 to 283 s each on 8 vCPUs (AMD EPYC, Intel Xeon).", "r²SCAN single point, with a search for lower electronic states, in the DFT code, 12 runs (128 to 205 atoms): 32 to 359 s each on one H200.", "r²SCAN single point, with a search for lower electronic states, in the DFT code, 2 runs (129 atoms): 506 to 542 s each on 16 vCPUs (AMD EPYC).", "PBEsol stresses of the perfect crystal, for its lattice, in the DFT code (8 atoms): 11 s on 16 vCPUs (AMD EPYC).", "PBEsol single point, with a search for lower electronic states, in the DFT code, 2 runs (128 to 129 atoms): 222 to 359 s each on 16 vCPUs (AMD EPYC).", "RPBE stresses of the perfect crystal, for its lattice, in the DFT code (8 atoms): 11 s on 16 vCPUs (AMD EPYC).", "RPBE single point, with a search for lower electronic states, in the DFT code, 2 runs (128 to 129 atoms): 265 to 271 s each on 16 vCPUs (AMD EPYC).", "r²SCAN relaxation, 8 runs (204 to 205 atoms): 19 to 60 s each on one H200.", "r²SCAN relaxation, 7 runs (204 to 205 atoms): 458 to 676 s each on 16 vCPUs (AMD EPYC).", "PBEsol single point, with a search for lower electronic states, in the DFT code, 6 runs (204 to 205 atoms): 28 to 78 s each on one H200.", "RPBE single point, with a search for lower electronic states, in the DFT code, 6 runs (204 to 205 atoms): 33 to 72 s each on one H200."]}